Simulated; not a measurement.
{"material": "ZrSi2", "structure_type": "C49", "space_group": "Cmcm (63)", "method": "Plane-wave PAW DFT, on a perfect, fully ordered crystal. r²SCAN, PBEsol and RPBE each relaxed it at 0 K within its space group, and searched its primitive cell for a lower electronic or magnetic state. Each keeps its own lattice. The main method is r²SCAN, whose lattice and moments any further method takes, with no such search. Spin–orbit coupling is left out unless it's named. The linearised Boltzmann equation was solved with harmonic phonons and their couplings from density-functional perturbation theory. It leaves out thermal expansion, anharmonicity, defects, and scattering by other electrons or by spins. A mean resistivity is that of the mean conductivity. A mean free path is the Fermi surface's ρλ over the resistivity, unless it's weighted by the current.", "lab_check": "This method missed its lab check. At room temperature the main method differed from the measured phonon-limited resistivities of 10 compounds by a factor of 1.6 on average (7 too low). Studies of one compound can differ by 70%. It differed from 16 less certain values, most of which include defects' resistance, by a factor of 1.9 on average (15 too low).", "conventional_cell_by_method": {"r²SCAN": {"a_A": 3.688, "b_A": 14.8653, "c_A": 3.6664}, "PBEsol": {"a_A": 3.674, "b_A": 14.5726, "c_A": 3.6561}, "RPBE": {"a_A": 3.7237, "b_A": 14.9014, "c_A": 3.696}}, "primitive_cell_in_r²SCAN": {"vectors_A": [[1.844, -7.4326, 0.0], [1.844, 7.4326, 0.0], [0.0, 0.0, 3.6664]], "fractional_sites": [["Zr", 0.8941, 0.1059, 0.25], ["Zr", 0.1059, 0.8941, 0.75], ["Si", 0.4483, 0.5517, 0.75], ["Si", 0.5517, 0.4483, 0.25], ["Si", 0.2502, 0.7498, 0.25], ["Si", 0.7498, 0.2502, 0.75]]}, "by_method": {"r²SCAN": {"resistivity_uohm_cm": {"295 K": {"along a": 14.4, "along b": 33.5, "along c": 12.0, "mean": 16.4}, "373 K": {"along a": 19.2, "along b": 44.9, "along c": 16.1, "mean": 22.0}, "673 K": {"along a": 37.2, "along b": 88.8, "along c": 30.8, "mean": 42.5}}, "at_295_K": {"mean_free_path_nm": {"along a": 15.3, "along b": 12.3, "along c": 15.2}, "current_weighted_mean_free_path_nm": {"along a": 17.0, "along b": 13.1, "along c": 16.7}}, "on_the_0_K_Fermi_surface": {"electron_phonon_coupling": 0.225, "transport_coupling": {"along a": 0.225, "along b": 0.227, "along c": 0.221}, "log_mean_phonon_meV": 27.7, "squared_plasma_energy_eV2": {"along a": 16.0, "along b": 7.01, "along c": 18.8}}}, "PBEsol": {"resistivity_uohm_cm": {"295 K": {"along a": 13.4, "along b": 30.8, "along c": 11.3, "mean": 15.3}, "373 K": {"along a": 17.9, "along b": 41.3, "along c": 15.1, "mean": 20.5}, "673 K": {"along a": 34.7, "along b": 81.8, "along c": 29.4, "mean": 40.0}}, "at_295_K": {"mean_free_path_nm": {"along a": 17.0, "along b": 13.2, "along c": 16.5}, "current_weighted_mean_free_path_nm": {"along a": 19.0, "along b": 14.1, "along c": 18.2}}, "on_the_0_K_Fermi_surface": {"electron_phonon_coupling": 0.198, "transport_coupling": {"along a": 0.193, "along b": 0.2, "along c": 0.191}, "log_mean_phonon_meV": 27.7, "squared_plasma_energy_eV2": {"along a": 14.8, "along b": 6.75, "along c": 17.4}}}, "RPBE": {"resistivity_uohm_cm": {"295 K": {"along a": 15.4, "along b": 37.3, "along c": 13.0, "mean": 17.8}, "373 K": {"along a": 20.6, "along b": 49.9, "along c": 17.3, "mean": 23.7}, "673 K": {"along a": 39.6, "along b": 98.9, "along c": 33.2, "mean": 45.8}}, "at_295_K": {"mean_free_path_nm": {"along a": 14.2, "along b": 11.1, "along c": 14.0}, "current_weighted_mean_free_path_nm": {"along a": 15.9, "along b": 11.9, "along c": 15.4}}, "on_the_0_K_Fermi_surface": {"electron_phonon_coupling": 0.218, "transport_coupling": {"along a": 0.216, "along b": 0.221, "along c": 0.213}, "log_mean_phonon_meV": 26.3, "squared_plasma_energy_eV2": {"along a": 15.0, "along b": 6.38, "along c": 17.4}}}, "r²SCAN with spin–orbit coupling": {"resistivity_uohm_cm": {"295 K": {"along a": 14.5, "along b": 33.8, "along c": 12.1, "mean": 16.6}, "373 K": {"along a": 19.4, "along b": 45.4, "along c": 16.2, "mean": 22.1}, "673 K": {"along a": 37.6, "along b": 89.7, "along c": 31.0, "mean": 42.9}}, "at_295_K": {"mean_free_path_nm": {"along a": 15.2, "along b": 12.2, "along c": 15.1}, "current_weighted_mean_free_path_nm": {"along a": 16.9, "along b": 13.0, "along c": 16.6}}, "on_the_0_K_Fermi_surface": {"electron_phonon_coupling": 0.226, "transport_coupling": {"along a": 0.225, "along b": 0.227, "along c": 0.221}, "log_mean_phonon_meV": 27.7, "squared_plasma_energy_eV2": {"along a": 15.9, "along b": 6.97, "along c": 18.8}}}}, "mean_resistivity_at_295_K": {"range_across_methods_as_percent_of_their_mean": 15.0, "over_copper's_in_the_same_functional": {"r²SCAN": 9.92, "PBEsol": 9.46, "RPBE": 9.55, "r²SCAN with spin–orbit coupling": 9.99}}, "convergence_in_r²SCAN_at_295_K": {"meshes": {"electrons": [16, 16, 16], "phonons": [4, 4, 4], "scattering": [16, 16, 16]}, "compared_with": "only a scattering mesh of half the divisions", "largest_change_of_the_resistivity_along_an_axis_percent": 0.4}, "run_times": ["r²SCAN relaxation of the crystal, with a search for lower electronic states, in the DFT code (6 atoms): 172 s on 16 vCPUs (AMD EPYC).", "PBEsol relaxation of the crystal, with a search for lower electronic states, in the DFT code (6 atoms): 87 s on 32 vCPUs (AMD EPYC).", "RPBE relaxation of the crystal, with a search for lower electronic states, in the DFT code (6 atoms): 88 s on 32 vCPUs (AMD EPYC).", "r²SCAN phonons and phonon-limited resistivity, in the DFT code, 2 runs (6 atoms): 1,292 to 1,915 s each on 32 vCPUs (AMD EPYC).", "PBEsol phonons and phonon-limited resistivity, in the DFT code, 2 runs (6 atoms): 728 to 766 s each on 32 vCPUs (AMD EPYC).", "RPBE phonons and phonon-limited resistivity, in the DFT code, 2 runs (6 atoms): 654 to 819 s each on 32 vCPUs (AMD EPYC).", "r²SCAN with spin–orbit coupling phonons and phonon-limited resistivity, in the DFT code, 2 runs (6 atoms): 9,648 to 13,569 s each on 32 vCPUs (AMD EPYC, Intel Xeon)."]}